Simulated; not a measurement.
{"formula": "La2Ni", "space_group": "P-62m", "property": "Bader charges", "method": {"name": "r²SCAN, with Bader's analysis of the density", "program": "our DFT code", "known_error": "In our tests on over 100 crystals, our DFT code's and VASP's mean charges of an element differed by 0.01 e in the median, and by about 0.3 e at most, in perchlorates, where our DFT code's match a calculation with all the electrons."}, "notes": ["Sites are numbered by element in the order of the structure's list, and are given only where an element's atoms differ by 0.05 e or more.", "A Bader charge is not an oxidation state: in a salt it's usually smaller, and in an alloy it also counts how the atoms share the space.", "Our own script averages the atoms' charges, and gives any maximum of the density on a bond between two like atoms of a non-metal or metalloid to those atoms.", "Electrons between the atoms, as in an electride, count as an atom's unless the density has a maximum there."], "structure": {"cell": {"a": 7.425, "c": 5.082}, "sites": [["La", "3f", 0.3827, 0, 0], ["La", "3g", 0.7134, 0, 0.5], ["Ni", "1a", 0, 0, 0], ["Ni", "2d", "1/3", "2/3", 0.5]], "relaxed_in": "r²SCAN", "starting_structure": "a calculated one from the Alexandria database"}, "values": {"mean_charges_e": {"La": 0.85, "Ni": -1.7}, "charges_of_unlike_sites_e": {"La1": 0.93, "La2": 0.77, "Ni1": -1.83, "Ni2": -1.63}, "mean_basin_volumes_Å3": {"La": 26.9, "Ni": 27.1}}, "ground_state": {"method": "r²SCAN", "program": "our DFT code", "energy_above_hull_meV_per_atom": 44, "magnetic_order": "none"}, "notes_on_the_results": {"notes": ["The remaining notes are on the crystal's structure and ground state.", "Another structure of this formula, one from Alexandria in space group C2/m, lies 27 meV per atom below the crystal."]}, "run_times": {"this_property": ["Our DFT code, r²SCAN single point with Bader charges (9 atoms, 490 k-points): 88 s on 4 vCPUs (Intel Xeon)."]}}